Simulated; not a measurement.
{"material": "amorphous HfAl₂O₅", "defect": "In in place of Al", "method": "These results are calculated by density functional theory, in the hybrid HSE06 unless a key names another functional. The film is modelled by 6 periodic cells, with no surface, which were chosen from 8 for a low energy and a wide gap. First the learned potential PET-MAD-S 1.6 quenched them from the melt at about 70 K/ps, with springs to keep hot anions from pairing. r²SCAN then aged each by keeping whichever of over 100 local disturbances lowered it, and r²SCAN+rVV10 relaxed it to zero stress. Plain r²SCAN then relaxed its atoms once more. Each site is a random Al atom of a cell. The film only relaxes about the defect, and isn't melted or annealed with it, so an impurity that was there during growth may be bonded otherwise. Our plane-wave PAW DFT code relaxed each charge at fixed volume and spin, first in r²SCAN (500 eV) from distorted starts and from the neighbouring charges' structures, and then in HSE06 (450 eV) from the best of those, at the k-point (¼, ¼, ¼), with Γ too for the band edges. Spin–orbit coupling and zero-point motion are left out. Charged cells have Kumagai and Oba's correction, and vertical levels that of Gake et al., both in our own code, with the film's dielectric constants from perturbation theory in r²SCAN, at Γ in one to three of its cells.", "known_error": "In our tests, mostly on vacancies, H and main-group guests in oxides and nitrides, a site's thermodynamic level in HSE06 moved by 0.05 eV in VASP at the same structures (root mean square), by 0.2 in a cell four times as large, and by 0.2 with 60% more starts, which moved a mean of six sites by 0.1. Most hardly moved, and a few by 1 eV or more. Those starts moved HSE06's vertical levels by 0.4 eV, and formation energies in both HSE06 and r²SCAN by 0.2, apart from two sites in Si₃N₄. Where we compared them, HSE06's gaps of such cells lay from about 1.5 eV under measured ones (SiO₂ and AlN) to about 1 over (Nb₂O₅), so whether a level near an edge is in a real film's gap isn't settled.", "check_against_measurements": "In HSE06, eleven vertical levels in amorphous oxides were 0.9 eV from measured absorption, photoemission and detrapping energies (root mean square), which misses our bar of 0.6, though an absorption also has the attraction that these leave out. The error in a change was 1.2 eV, against 2.1 for predicting none. HSE06's thermodynamic levels in two silicate glasses failed against redox potentials in melts: under 80% of pairs were in order, and changes were worse than predicting none. A melt compensates each charge and these cells don't, and the errors follow the defect's charge, by about 1 eV for each unit.", "definitions": "A level is the Fermi level at which two relaxed charges are equal in energy, whatever barrier lies between them. A vertical level keeps the atoms of its first charge, and has no attraction between electron and hole. Each method's edges are its own highest filled and lowest empty levels of the same cell with nothing added. They can be tail states, and they and the film's own traps can lie on the miscoordinated atoms that a fast quench leaves. U is the level at which a charge gains an electron less that at which it loses one. It is given only at sites where every carrier is on or beside the defect, and the spin on the In changes in both steps with no bond between anions made or broken, so its mean needn't be the difference of the mean levels. A carrier counts as spread if under about half of it lies in a sphere of 15 atoms' volume. So small a cell can't hold a shallow, hydrogen-like state. A state with no unpaired electron is spin-restricted. Each method has its own state of each charge, which is the lowest that it found, except that one with a spread carrier has to be 0.7 eV lower to count, and one with a carrier trapped elsewhere 0.5 eV. Charges that weren't tried can be lower, as the film itself can trap further carriers. A bond is any contact within 0.45 Å of the covalent radii's sum that no third atom bridges at over 80°. Formation energies have the Fermi level at the method's own valence edge, and exchange atoms with tetragonal In and fcc Al. They leave out what the glass itself gained, where undoing the defect shows a gain. If the In held all the change, its formal valence would be the charge plus 3. An atom's spin or share is that in its Voronoi cell.", "charges_tried": ["+1", "0", "−1", "−2"], "site": "6 of 6", "place_angstrom": [3.26, 4.06, 3.18], "bonds_of_the_Al_that_was_there_in_r2scan": "O at 1.76, O at 1.78, O at 1.85, O at 1.87, O at 1.96 Å", "the_host_cells_atoms_by_number_of_bonds_in_r2scan": {"Al": {"4": 12, "5": 16}, "Hf": {"5": 1, "6": 6, "7": 6, "8": 1}, "O": {"2": 1, "3": 59, "4": 10}}, "structure_before_relaxing_made_from_the_r2scan_host": {"lattice_angstrom": [[10.791, 0.1, -0.042], [0.098, 10.955, 0.252], [-0.041, 0.252, 10.757]], "positions_angstrom": {"Al1": [6.26, 1.24, 0.0], "Al2": [2.2, 8.17, 2.0], "Al3": [8.25, 2.68, 8.55], "Al4": [1.73, 4.39, 8.65], "Al5": [5.03, 7.85, 1.93], "Al6": [6.22, 3.87, 6.17], "Al7": [8.32, 8.06, 10.44], "Al8": [5.21, 2.36, 2.54], "Al9": [2.79, 6.66, 9.93], "Al10": [5.79, 10.55, 2.61], "Al11": [7.37, 8.32, 4.0], "Al12": [9.44, 3.88, 0.47], "Al13": [7.8, 1.38, 5.52], "Al14": [8.97, 5.98, 2.09], "Al15": [10.79, 7.15, 8.44], "Al16": [3.87, 10.4, 11.01], "Al17": [1.21, 5.73, 1.28], "Al18": [8.58, 11.52, 2.58], "Al19": [5.78, 8.23, 9.68], "Al20": [8.44, 5.61, 4.8], "Al21": [10.71, 4.69, 6.47], "Al22": [4.01, 8.1, 4.74], "Al23": [6.09, 8.08, 6.47], "Al24": [4.8, 5.66, 8.22], "Al25": [1.66, 9.48, 9.8], "Al26": [0.92, 7.46, 5.62], "Al27": [5.47, 5.59, 3.84], "Hf28": [10.23, 8.89, 2.64], "Hf29": [9.37, 9.44, 5.95], "Hf30": [7.17, 10.64, 8.34], "Hf31": [10.33, 0.57, 7.71], "Hf32": [10.05, 2.88, 3.55], "Hf33": [2.32, 0.38, 2.7], "Hf34": [3.43, 1.25, 8.37], "Hf35": [2.83, 5.14, 5.9], "Hf36": [5.97, 4.76, 0.58], "Hf37": [10.67, 1.09, 0.13], "Hf38": [4.91, 0.54, 5.57], "Hf39": [1.71, 1.91, 5.59], "Hf40": [2.41, 3.09, 0.57], "Hf41": [7.77, 5.65, 8.47], "O42": [0.86, 5.72, 5.5], "O43": [2.72, 6.77, 0.94], "O44": [7.21, 1.45, 9.35], "O45": [5.57, 7.2, 4.8], "O46": [9.09, 5.53, 6.43], "O47": [10.81, 8.14, 6.98], "O48": [5.6, 0.9, 3.52], "O49": [2.68, 7.49, 5.71], "O50": [5.9, 4.79, 9.34], "O51": [7.29, 10.73, 6.12], "O52": [8.58, 4.13, 9.64], "O53": [1.34, 9.62, 2.91], "O54": [8.56, 1.6, 7.09], "O55": [5.67, 6.25, 2.12], "O56": [6.11, 2.66, 1.03], "O57": [10.48, 11.08, 5.95], "O58": [9.45, 4.78, 3.56], "O59": [13.15, 9.38, 0.61], "O60": [-0.23, 8.3, 4.61], "O61": [5.24, 0.49, 7.6], "O62": [3.12, 10.33, 9.27], "O63": [6.23, 6.52, 7.42], "O64": [3.43, 2.3, 2.33], "O65": [1.74, 5.21, 10.32], "O66": [4.63, 0.95, 10.21], "O67": [6.18, 8.89, 2.85], "O68": [10.48, 3.11, 5.49], "O69": [4.88, 9.38, 5.66], "O70": [2.99, 0.43, 4.6], "O71": [7.94, 4.74, 1.31], "O72": [0.72, 7.22, 2.28], "O73": [6.04, 8.93, 8.05], "O74": [3.65, 8.19, 3.02], "O75": [0.9, 1.64, 3.52], "O76": [6.84, 4.92, 4.86], "O77": [8.54, 1.55, 3.9], "O78": [2.66, 2.94, 9.29], "O79": [6.27, 2.23, 5.59], "O80": [9.27, 2.2, 1.54], "O81": [0.21, 5.32, 8.19], "O82": [8.55, 9.76, 3.69], "O83": [9.18, 7.19, 9.13], "O84": [7.08, 11.22, 1.61], "O85": [5.12, 3.91, 3.25], "O86": [10.29, 5.37, 1.04], "O87": [3.62, 1.88, 6.47], "O88": [7.38, 3.86, 7.48], "O89": [9.89, 10.69, 1.68], "O90": [5.02, 8.71, 0.38], "O91": [1.57, 3.71, 6.96], "O92": [3.66, 5.63, 4.08], "O93": [1.4, 7.78, 9.37], "O94": [8.26, 6.88, 3.54], "O95": [2.59, 3.49, 4.71], "O96": [9.1, 9.95, 7.92], "O97": [0.3, 10.55, 9.79], "O98": [7.71, 8.2, 5.74], "O99": [4.42, 7.06, 9.39], "O100": [9.05, 7.74, 1.29], "O101": [0.27, 3.23, 10.95], "O102": [1.8, 1.01, 0.75], "O103": [1.81, 4.34, 2.19], "O104": [6.94, 6.92, 10.24], "O105": [2.96, 5.63, 8.12], "O106": [7.37, 9.47, 10.03], "O107": [9.83, 1.94, 9.12], "O108": [1.49, 0.99, 7.46], "O109": [4.17, 10.64, 2.01], "O110": [4.07, 4.28, 0.65], "O111": [4.7, 4.6, 6.67], "In112": [3.26, 4.06, 3.18]}}, "gap_in_hse06_ev": 5.51, "gap_in_r2scan_ev": 4.44, "levels": [{"charges": "+1/0", "above_valence_edge_in_hse06_ev": 0.64, "below_conduction_edge_in_hse06_ev": 4.87, "above_valence_edge_in_r2scan_ev": -0.05, "notes_on_hse06": ["Here the spin changes on the atoms beside the In, and hardly on the In itself."]}, {"charges": "0/−1", "above_valence_edge_in_hse06_ev": 4.46, "below_conduction_edge_in_hse06_ev": 1.05, "above_valence_edge_in_r2scan_ev": 3.58}, {"charges": "−1/−2", "above_valence_edge_in_hse06_ev": 3.46, "below_conduction_edge_in_hse06_ev": 2.04, "above_valence_edge_in_r2scan_ev": 2.68}, {"charges": "0/−2", "above_valence_edge_in_hse06_ev": 3.96, "below_conduction_edge_in_hse06_ev": 1.55, "above_valence_edge_in_r2scan_ev": 3.13}], "vertical_levels": [{"from_charge": "+1", "to_charge": "0", "above_valence_edge_in_hse06_ev": 2.07, "below_conduction_edge_in_hse06_ev": 3.44}, {"from_charge": "0", "to_charge": "+1", "above_valence_edge_in_hse06_ev": -0.56, "below_conduction_edge_in_hse06_ev": 6.07, "notes_on_hse06": ["Here it lies within the valence band."]}, {"from_charge": "−1", "to_charge": "0", "above_valence_edge_in_hse06_ev": 2.07, "below_conduction_edge_in_hse06_ev": 3.44}, {"from_charge": "−1", "to_charge": "−2", "above_valence_edge_in_hse06_ev": 4.84, "below_conduction_edge_in_hse06_ev": 0.67}, {"from_charge": "−2", "to_charge": "−1", "above_valence_edge_in_hse06_ev": 2.03, "below_conduction_edge_in_hse06_ev": 3.48}], "u_by_charge_in_hse06_ev": {"−1": -1.0}, "states_in_hse06": [{"charge": "+1", "unpaired_electrons": 1, "carriers": "on or beside the defect", "lowest_of_the_charges_tried_at_fermi_levels": "below 0.64 eV", "formation_energy_in_r2scan_ev": 4.45, "correction_included_in_hse06_ev": 0.3, "bonds_of_the_added_In": "O at 2.02, O at 2.04, O at 2.07, O at 2.15, O at 2.30, O at 2.32 Å", "atoms_with_most_spin": [{"atom": "O110", "spin": 0.8, "from_the_added_atom_angstrom": 2.3, "bonds": "Hf at 2.22, Hf at 2.22, In at 2.32 Å"}], "other_minima": [{"uncorrected_energy_over_this_in_hse06_ev": 0.57, "unpaired_electrons": 1, "carriers": "some trapped elsewhere in the film"}], "unpaired_electrons_tried_in_either_method": [1], "starts": {"HSE06": 3, "r²SCAN": 9}, "largest_force_ev_per_angstrom": 0.04, "relaxed_positions_of_atoms_that_moved_over_0.15_angstrom": {"Al17": [1.07, 5.72, 1.2], "Al18": [8.55, 11.72, 2.51], "Al22": [4.07, 7.94, 4.74], "Al27": [5.67, 5.66, 3.83], "Hf36": [6.08, 4.88, 0.63], "Hf40": [2.22, 2.96, 0.54], "O43": [2.7, 6.62, 1.01], "O45": [5.79, 7.29, 4.7], "O56": [5.91, 2.76, 0.9], "O82": [8.6, 9.66, 3.83], "O84": [7.04, 11.39, 1.59], "O85": [5.33, 4.03, 3.07], "O86": [10.17, 5.41, 0.87], "O92": [3.92, 5.84, 4.31], "O101": [0.21, 3.16, 10.81], "O103": [1.41, 4.21, 2.11], "O107": [9.7, 1.84, 9.14], "O110": [3.93, 4.36, 0.78], "In112": [3.22, 4.41, 2.99]}}, {"charge": "0", "unpaired_electrons": 0, "lowest_of_the_charges_tried_at_fermi_levels": "above 0.64 eV and below 3.96 eV", "formation_energy_in_r2scan_ev": 4.41, "bonds_of_the_added_In": "O at 2.04, O at 2.08, O at 2.10, O at 2.16, O at 2.21, O at 2.34 Å", "unpaired_electrons_tried_in_either_method": [0], "starts": {"HSE06": 1, "r²SCAN": 11}, "largest_force_ev_per_angstrom": 0.022, "relaxed_positions_of_atoms_that_moved_over_0.15_angstrom": {"Al17": [1.03, 5.72, 1.22], "Al18": [8.57, 11.74, 2.5], "Al22": [4.07, 7.94, 4.74], "Al27": [5.68, 5.65, 3.84], "Hf32": [10.19, 2.96, 3.5], "O43": [2.63, 6.66, 1.04], "O45": [5.78, 7.29, 4.73], "O54": [8.65, 1.72, 7.0], "O82": [8.58, 9.65, 3.84], "O85": [5.36, 4.01, 3.1], "O86": [10.14, 5.43, 0.88], "O92": [3.92, 5.85, 4.3], "O103": [1.38, 4.22, 2.15], "O110": [3.94, 4.35, 0.8], "In112": [3.26, 4.46, 2.9]}}, {"charge": "−1", "unpaired_electrons": 1, "carriers": "on or beside the defect", "formation_energy_in_r2scan_ev": 7.99, "correction_included_in_hse06_ev": -0.04, "bonds_of_the_added_In": "O at 2.17, O at 2.24, O at 2.35, O at 2.40, O at 2.44, O at 2.47 Å", "atoms_with_most_spin": [{"atom": "In112", "spin": 0.45}, {"atom": "O95", "spin": 0.11, "from_the_added_atom_angstrom": 2.2, "bonds": "Hf at 2.00, Hf at 2.04, In at 2.24 Å"}], "other_minima": [{"uncorrected_energy_over_this_in_hse06_ev": 0.19, "unpaired_electrons": 1}], "unpaired_electrons_tried_in_either_method": [1], "starts": {"HSE06": 2, "r²SCAN": 13}, "largest_force_ev_per_angstrom": 0.018, "relaxed_positions_of_atoms_that_moved_over_0.15_angstrom": {"Al1": [6.14, 1.44, -0.11], "Al2": [2.0, 8.12, 2.13], "Al5": [5.03, 7.94, 2.27], "Al6": [6.45, 3.91, 6.06], "Al8": [5.07, 2.54, 2.53], "Al9": [2.9, 6.31, 10.25], "Al10": [5.82, 10.76, 2.51], "Al11": [7.14, 8.35, 4.06], "Al12": [9.74, 3.68, 0.19], "Al13": [8.19, 1.31, 5.48], "Al17": [0.85, 5.66, 1.27], "Al18": [8.56, 11.97, 2.44], "Al19": [5.74, 8.15, 9.87], "Al20": [8.66, 5.81, 4.78], "Al21": [10.96, 4.94, 6.39], "Al22": [3.73, 8.41, 4.96], "Al23": [5.75, 7.98, 6.62], "Al24": [4.94, 5.54, 8.28], "Al25": [1.71, 9.31, 9.84], "Al26": [0.93, 7.88, 5.79], "Al27": [6.22, 5.54, 3.29], "Hf28": [9.97, 8.9, 2.83], "Hf29": [9.07, 9.33, 6.03], "Hf30": [6.97, 10.56, 8.41], "Hf32": [10.36, 3.15, 3.38], "Hf35": [3.14, 5.21, 6.1], "Hf36": [5.83, 4.91, 0.46], "Hf37": [10.66, 0.79, 0.08], "Hf38": [5.09, 0.66, 5.52], "Hf39": [1.95, 2.17, 5.5], "Hf40": [2.32, 2.96, 0.58], "O42": [1.29, 6.15, 5.8], "O43": [2.45, 6.56, 1.18], "O44": [6.99, 1.54, 9.15], "O45": [5.8, 7.15, 3.91], "O46": [9.35, 5.76, 6.35], "O47": [10.78, 8.35, 7.19], "O48": [5.65, 1.11, 3.43], "O49": [2.22, 8.92, 5.53], "O50": [6.03, 4.63, 9.32], "O51": [7.29, 10.83, 6.27], "O53": [1.13, 9.62, 2.88], "O54": [8.91, 1.92, 6.99], "O55": [5.11, 6.26, 1.8], "O56": [5.92, 2.84, 0.95], "O57": [9.95, 11.11, 5.89], "O58": [9.58, 5.01, 3.46], "O59": [13.14, 9.23, 0.67], "O60": [-0.42, 8.26, 4.78], "O61": [5.1, 0.37, 7.54], "O63": [6.31, 6.5, 7.57], "O65": [1.54, 5.1, 10.39], "O67": [6.27, 9.14, 2.72], "O68": [10.8, 3.48, 5.27], "O69": [5.08, 9.45, 5.49], "O70": [3.19, 0.64, 4.54], "O71": [7.37, 5.2, 1.91], "O72": [0.45, 7.15, 2.33], "O73": [5.77, 8.86, 8.2], "O74": [3.48, 8.2, 3.17], "O76": [7.11, 4.98, 4.79], "O77": [8.72, 1.8, 3.78], "O79": [6.54, 2.23, 5.58], "O80": [9.37, 2.41, 1.42], "O82": [8.42, 9.72, 3.96], "O84": [7.08, 11.52, 1.5], "O85": [5.17, 4.11, 3.25], "O86": [9.94, 5.3, 0.84], "O87": [3.73, 2.0, 6.5], "O88": [7.58, 3.98, 7.4], "O89": [9.7, 10.77, 1.78], "O90": [4.95, 8.66, 0.51], "O91": [1.72, 3.82, 6.96], "O92": [4.19, 7.07, 6.09], "O93": [1.52, 7.6, 9.47], "O94": [8.41, 7.12, 3.57], "O95": [2.83, 3.83, 4.69], "O96": [8.92, 10.01, 8.03], "O97": [0.36, 10.42, 9.75], "O98": [7.4, 8.13, 5.85], "O99": [4.56, 6.76, 9.74], "O101": [0.34, 2.96, 10.54], "O102": [1.72, 0.91, 0.84], "O103": [1.21, 4.09, 2.14], "O105": [3.12, 5.46, 8.32], "O107": [9.55, 1.58, 9.24], "O108": [1.43, 1.05, 7.28], "O110": [3.81, 4.43, 0.55], "O111": [4.93, 4.5, 6.73], "In112": [3.25, 5.03, 2.84]}}, {"charge": "−2", "unpaired_electrons": 0, "carriers": "on or beside the defect", "lowest_of_the_charges_tried_at_fermi_levels": "above 3.96 eV", "formation_energy_in_r2scan_ev": 10.66, "correction_included_in_hse06_ev": 0.23, "bonds_of_the_added_In": "O at 2.27, O at 2.40, O at 2.45 Å", "unpaired_electrons_tried_in_either_method": [0, 2], "starts": {"HSE06": 2, "r²SCAN": 32}, "largest_force_ev_per_angstrom": 0.032, "relaxed_positions_of_atoms_that_moved_over_0.15_angstrom": {"Al1": [6.13, 1.45, -0.12], "Al2": [2.0, 8.13, 2.1], "Al5": [5.05, 7.98, 2.22], "Al6": [6.44, 3.91, 6.05], "Al8": [5.03, 2.58, 2.54], "Al9": [2.93, 6.24, 10.24], "Al10": [5.82, 10.79, 2.51], "Al11": [7.13, 8.36, 4.05], "Al12": [9.77, 3.69, 0.17], "Al13": [8.18, 1.31, 5.46], "Al17": [0.86, 5.65, 1.26], "Al18": [8.57, 11.99, 2.42], "Al19": [5.75, 8.15, 9.85], "Al20": [8.65, 5.8, 4.77], "Al21": [10.94, 4.9, 6.41], "Al22": [3.76, 8.35, 4.93], "Al23": [5.76, 7.97, 6.61], "Al24": [4.92, 5.55, 8.25], "Al25": [1.71, 9.3, 9.82], "Al26": [0.93, 7.83, 5.77], "Al27": [6.22, 5.55, 3.27], "Hf28": [9.98, 8.9, 2.81], "Hf29": [9.08, 9.32, 6.01], "Hf30": [6.98, 10.56, 8.4], "Hf32": [10.39, 3.16, 3.34], "Hf35": [3.11, 5.15, 6.05], "Hf36": [5.81, 4.91, 0.45], "Hf37": [10.67, 0.79, 0.06], "Hf38": [5.07, 0.64, 5.52], "Hf39": [1.92, 2.12, 5.5], "O42": [1.26, 6.1, 5.83], "O43": [2.44, 6.58, 1.13], "O44": [6.99, 1.55, 9.14], "O45": [5.78, 7.17, 3.89], "O46": [9.34, 5.74, 6.34], "O47": [10.77, 8.33, 7.16], "O48": [5.63, 1.13, 3.42], "O49": [2.23, 8.84, 5.47], "O50": [6.03, 4.65, 9.3], "O51": [7.3, 10.83, 6.25], "O53": [1.12, 9.61, 2.86], "O54": [8.9, 1.9, 6.98], "O55": [5.15, 6.32, 1.74], "O56": [5.88, 2.84, 0.94], "O57": [9.97, 11.1, 5.88], "O58": [9.58, 5.01, 3.45], "O60": [-0.42, 8.23, 4.76], "O61": [5.11, 0.36, 7.54], "O63": [6.33, 6.48, 7.55], "O64": [3.36, 2.24, 2.17], "O65": [1.51, 5.1, 10.39], "O67": [6.29, 9.18, 2.71], "O68": [10.78, 3.46, 5.25], "O69": [5.08, 9.43, 5.48], "O70": [3.18, 0.58, 4.54], "O71": [7.37, 5.19, 1.89], "O72": [0.46, 7.15, 2.32], "O73": [5.8, 8.85, 8.18], "O74": [3.51, 8.28, 3.11], "O76": [7.09, 4.99, 4.79], "O77": [8.71, 1.79, 3.77], "O79": [6.53, 2.23, 5.58], "O80": [9.38, 2.42, 1.4], "O82": [8.43, 9.71, 3.95], "O84": [7.08, 11.54, 1.49], "O85": [5.16, 4.15, 3.2], "O86": [9.94, 5.32, 0.81], "O88": [7.58, 3.97, 7.39], "O89": [9.7, 10.78, 1.76], "O92": [4.21, 7.05, 6.12], "O93": [1.49, 7.61, 9.43], "O94": [8.38, 7.11, 3.55], "O95": [2.87, 3.66, 4.76], "O96": [8.92, 9.99, 8.01], "O97": [0.35, 10.41, 9.75], "O98": [7.4, 8.12, 5.83], "O99": [4.56, 6.79, 9.69], "O101": [0.35, 2.95, 10.49], "O103": [1.13, 4.04, 2.12], "O105": [3.1, 5.43, 8.32], "O107": [9.54, 1.56, 9.23], "O108": [1.42, 1.01, 7.31], "O110": [3.81, 4.45, 0.42], "O111": [4.92, 4.48, 6.72], "In112": [3.24, 5.35, 3.09]}}]}